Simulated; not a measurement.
{"formula": "NaFe2O3", "space_group": "P2_1/m", "property": "a calculation that gave no result", "of": {"calculation": "magnetocrystalline anisotropy", "settings": {"functional": "r2SCAN", "self-consistent": false}}, "method": {"name": "magnetocrystalline anisotropy, for the crystal as relaxed in r²SCAN+U (U = 2.5 eV on Fe)", "program": "dft"}, "notes": ["The remaining notes are on the crystal's structure and ground state.", "In our tests on oxides, the gap in r²SCAN with a U missed measured ones by 0.5 eV on average, and was about as often too wide as too narrow.", "r²SCAN+U can choose the wrong magnetic order, or give one to a crystal that really has none.", "With a U, an order of the d orbitals can distort a crystal far more than it really does."], "caution": "The crystal's structure or ground state is in some doubt; see the notes after the results.", "structure": {"cell": {"a": 5.401, "b": 3.051, "c": 7.703, "beta": 90.55}, "sites": [["Na", "2e", 0.2448, 0.25, 0.0037], ["Fe", "2e", 0.591, 0.25, 0.3296], ["Fe", "2e", 0.912, 0.25, 0.6657], ["O", "2e", 0.275, 0.25, 0.4964], ["O", "2e", 0.5671, 0.25, 0.7981], ["O", "2e", 0.9082, 0.25, 0.2096]], "relaxed_in": "r²SCAN+U (U = 2.5 eV on Fe)", "starting_structure": "a calculated one from the Materials Project"}, "ground_state": {"method": "r²SCAN+U", "program": "dft", "energy_above_hull_meV_per_atom": 15, "magnetic_order": "ferrimagnetic"}, "notes_on_the_results": {"notes": ["The anisotropy is not settled, since the spins' response to spin–orbit coupling comes out unstable. An unstable response may be the method's fault, or the calculated collinear order may be no minimum.", "The remaining notes are on the crystal's structure and ground state.", "The crystal's relaxation began in space group P-3m1 with 6 atoms in the primitive cell, and didn't keep that symmetry.", "The lowest calculated mixture of competing phases rests on the fitted energy of Fe, with which that metal's compounds are usually off by 0.1 eV for each of its atoms, and seldom by over 0.3. Alloys and other metal-rich compounds of Fe are left out in r²SCAN+U, and one of them might lower the mixture.", "Against the structure on which the magnetic orders were first compared, the lowest one's relaxation strains the crystal by up to 2.0% and shifts atoms by up to 0.21 Å."]}, "run_times": {"this_calculation": ["r²SCAN single point with force-theorem magnetic anisotropy, stopped by an error, 3 runs (12 atoms, 120 k-points, spin-polarised): 25 to 51 s each on 16 vCPUs (AMD EPYC), summing to 2.0 min."]}}